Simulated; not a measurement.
{"formula": "NbFeRuZn", "space_group": "I-4m2", "property": "Mössbauer parameters", "of": {"nucleus": "99Ru"}, "method": {"name": "r²SCAN", "program": "dft", "known_error": "In our tests its isomer shifts missed 11 measured ones by 0.06 mm/s on average, of a range of 1.9."}, "notes": ["The parameters are for atoms at rest. Velocities are for the γ ray of 89.4 keV. The coupling is eQVzz, for the excited level's tabulated quadrupole moment Q of +231 mb (Stone, IAEA, INDC(NDS)-0833, 2021).", "The hyperfine field rests on the calculated magnetic order, leaves out its orbital and dipolar parts, which can be as large, and isn't given as a value. In our tests on two oxides, with parallel spins, it was 0.9 and 2.9 times the measured one.", "The isomer shift is against Ru metal, from the density at the nucleus by a straight line that is fitted to the measured shifts of 11 sites. Four of those are complex ions, which we calculated in salts of our own choice. We haven't compared this nucleus's calculated couplings with measured ones.", "The gradients are those of the magnetic state, whose order, uneven filling of the orbitals or slight distortion can give a site a gradient or an asymmetry that the structure's symmetry forbids.", "The remaining notes are on the crystal's structure and ground state.", "r²SCAN puts the magnetic metals Cr, Fe and Co too low in energy beside many of their compounds, so one that has been made can seem unstable, most of all where that element is among its competing phases.", "r²SCAN can give a metal moments that are too large, or that the real one lacks, and can choose the wrong order."], "values": {"sites": {"Ru": {"isomer_shift_mm_per_s": -0.13, "quadrupole_coupling_mm_per_s": 0.14, "Vzz_1e21_V_per_m2": 1.78, "asymmetry": 0, "Vzz_axis": "along c (towards a neighbouring Fe)", "contact_hyperfine_field_T": null}}}, "structure": {"cell": {"a": 4.382, "c": 5.911}, "sites": [["Nb", "2a", 0, 0, 0], ["Fe", "2c", 0, 0.5, 0.25], ["Ru", "2d", 0, 0.5, 0.75], ["Zn", "2b", 0, 0, 0.5]], "relaxed_in": "r²SCAN", "starting_structure": "a calculated one from the Open Quantum Materials Database"}, "ground_state": {"method": "r²SCAN", "program": "dft", "energy_above_hull_meV_per_atom": 122, "magnetic_order": "antiferromagnetic"}, "notes_on_the_results": {"notes": ["At Ru the calculation gives a contact hyperfine field of size 5.4 T.", "By Löwdin's projections, Ru's d orbitals hold 7.55 electrons, and dxy + dx²−y² − (dxz + dyz)/2 − dz² is +0.05, with z along the axis of Vzz. These counts move charge from anions to cations, so they compare only between sites with like neighbours, and to about 0.03 electron. A positive imbalance makes Vzz more positive, but uneven p orbitals, which aren't counted, often outweigh it.", "The remaining notes are on the crystal's structure and ground state.", "The crystal's relaxation began in space group F-43m with 4 atoms in the primitive cell, and didn't keep that symmetry."]}, "run_times": {"this_property": ["r²SCAN single point with electric field gradients, 2 runs (8 atoms, spin-polarised): 64 s (1,694 k-points) and 1.7 min (3,380 k-points) on 16 vCPUs (AMD EPYC).", "r²SCAN single point (8 atoms, 768 k-points, spin-polarised): 2.6 min on 4 vCPUs (Intel Xeon).", "Together these used 54 vCPU-minutes."]}}